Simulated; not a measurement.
{"formula": "In2Te3", "space_group": "I4_1md", "property": "point defect", "of": {"defect": "Mg on In's site"}, "method": {"name": "r²SCAN+rVV10 supercell at one k-point, searched from several starting structures in PBEsol, corrected for its size, and set against HSE06's band edges", "program": "VASP 6.6.1, with our DFT code for the band edges and the permittivity, and pydefect 0.10.1 for the correction", "known_error": "Twenty-four acceptors' levels were 0.26 eV from measured ones on average, and mostly too deep, and localised holes were up to 0.8 eV too deep; formation energies were 0.5 eV off for Schottky and Frenkel pairs, nearly all in halides, and a like calculation of neutral oxygen vacancies was 0.8 eV off."}, "notes": ["Charges from +1 to −1 were calculated, in a supercell of 50 atoms whose images lie 12.4 Å apart. There, at one mean-value k-point, away from Γ, VASP relaxed ten defect structures with PBEsol, and then, with r²SCAN+rVV10, the best at each charge that the defect held. A relaxation stops, often at its first step in the second functional, once it is predicted to gain under 4 meV more in the first or 8 meV in the second, and that gain is counted. One that runs out of steps may have up to 50 meV left. The size correction (after Kumagai and Oba) uses a static permittivity of 8.1 to 9.8 by axis.", "Only the nearest neighbours are listed, so longer bonds may be left out.", "The remaining notes are on the crystal's structure and ground state.", "The gap in r²SCAN+rVV10 is typically 20 to 30% too narrow, by our tests.", "With spin–orbit coupling a gap in r²SCAN+rVV10 is usually too narrow, so it needn't be nearer the real one than the gap without."], "caution": "Some of these results are doubtful; see the notes after them.", "values": {"host_band_gap_eV": 1.92, "stable_charges": [0, -1], "further_charges_may_be_stable": true, "transition_levels": [{"charges": "0/-1", "above_valence_band_eV": 0.31, "below_conduction_band_eV": 1.6, "kind": "hole localised at the defect"}], "formation_energy_with_fermi_level_at_valence_band_top_eV": {"+1": 1.43, "0": 1.08, "-1": 1.4}, "formation_energy_with_fermi_level_in_mid_gap_eV": 0.44, "growth_for_these_energies": {"favours_the_defect": "most", "chemical_potentials_from_elements_at_0_K_eV": {"Mg": -2.14, "In": -0.96}, "in_equilibrium_with": ["the phases into which the crystal would decompose, in its place", "solid In₇Te₁₀ from the Materials Project", "solid MgIn₆Te₁₀ (structure by analogy)"]}, "unpaired_electrons": {"0": 1, "-1": 0}, "capture_of_a_carrier": {"charge_before": 0, "captures": "electron", "zero_phonon_line_eV": 1.6, "relaxation_energy_eV": 0.18, "mean_phonon_energy_meV": 23, "huang_rhys_factor": 7.6, "classical_barrier_to_nonradiative_capture_eV": 2.85, "emission_peak_if_radiative_eV": 1.43, "emission_width_at_300_K_eV": 0.23}}, "structure": {"cell": {"a": 8.071, "c": 12.424}, "sites": [["In", "8b", 0, 0.2342, 0], ["Te", "4a", 0, 0, 0.6119], ["Te", "8b", 0, 0.2385, 0.2251]], "relaxed_in": "r²SCAN+rVV10", "starting_structure": "a calculated one from the Alexandria database"}, "ground_state": {"method": "r²SCAN+rVV10", "program": "our DFT code", "energy_above_hull_meV_per_atom": 39, "magnetic_order": "none"}, "notes_on_the_results": {"notes": ["Aligned by the mean electrostatic potential, HSE06's valence-band top lies 0.21 eV below r²SCAN+rVV10's, and its conduction-band bottom 0.22 eV above r²SCAN+rVV10's, whose gap is 1.48 eV with the supercell's settings. These values leave out spin–orbit coupling, which narrows the ground state's gap by 0.21 eV. Unless it is said below, a deep level stays put while those edges move, so its depth changes by that edge's shift.", "At the level (0/−1) the hole is localised on a single Te (one with 1 In and 1 Mg neighbours). Its energy is taken from the orbital that it empties, in the distorted cell with that orbital filled, since r²SCAN would spread it out, and moves with the valence-band top from r²SCAN to HSE06. It isn't known whether the defect can turn positive, since no starting structure put a second hole into the first one's distortion.", "At a charge of −1, it has 4 Te at 2.74 to 2.85 Å, where In had 4 Te at 2.75 to 2.85 Å. At a charge of 0 the defect has the localised hole. 66% of its orbital is on one Te. The Te's bond to In, of 2.71 Å, lengthens by 0.07 Å, and its bond to Mg, of 2.74 Å, lengthens by 0.09 Å.", "At a charge of +1 it or the atoms near it can rearrange, but the best such structure that was found misses being stable by 0.34 eV where it comes nearest: it has 4 Te at 2.67 to 2.84 Å, where In had 4 Te at 2.75 to 2.85 Å, and lies 0.8 Å off the site, and one Te atom has moved 1.4 Å off its site, and two Te have formed a bond of 2.83 Å.", "These energies put the crystal 33 meV per atom above its competing phases of other formulas, so it is taken as level with them, which narrows the chemical potentials' range or fixes them.", "At a charge of 0 the defect can capture an electron from the conduction-band bottom, which frees 1.60 eV. The atoms then move, by 3.3 amu^½ Å in mass-weighted distance, and give 0.18 eV to phonons, so the emission peaks at 1.43 eV. Of that relaxation, 0.07 eV is the correction for the cell's size, mostly for the ions' polarisation beyond it. The motion and its forces are only those within the cell. By the forces that set off that motion, the phonons' mean energy is 23 meV, and so the Huang–Rhys factor is 7.6. That makes the band 0.15 eV wide at half its height in the cold, and 0.23 eV at 300 K. The two states' parabolas cross 2.9 eV up, which is the classical barrier to capture without light. Any error in HSE06's gap passes into these energies. Stiff modes rule the phonons' mean energy, so the Huang–Rhys factor is a lower bound. In our tests in GaN, this method's emission peaks were 0.15 to 0.9 eV too low.", "With the Fermi level less than 0.52 eV below the conduction-band bottom its energy is below zero, so it would form until it had pushed the Fermi level back.", "The remaining notes are on the crystal's structure and ground state.", "The crystal lies 39 meV per atom above another structure of this formula, one from our own calculations in space group Cc."]}, "run_times": {"this_property": ["Our DFT code, r²SCAN single point, 2 runs (10 atoms): 11 s (3×3×3 k-mesh) and 19 s (5×5×5 k-mesh) on 4 vCPUs (AMD EPYC).", "Our DFT code, r²SCAN single point with band energies, 2 runs (10 atoms, 3×3×3 k-mesh): 14 s (bands at 8 k-points) and 30 s (bands at 37 k-points) on 4 vCPUs (AMD EPYC).", "Our DFT code, HSE06 single point with band energies (10 atoms, 3×3×3 k-mesh, bands at 1 k-point): 50 s on 16 vCPUs (AMD EPYC).", "Our DFT code, r²SCAN single point with band energies (10 atoms, 75 k-points, bands at 4 k-points): 13 s on 4 vCPUs (AMD EPYC).", "Our DFT code, r²SCAN DFPT Γ-point phonons, permittivity and Born charges with their ground state (10 atoms, 75 k-points, further k-points of its own for the field's response): 72 s on 16 vCPUs (AMD EPYC).", "pydefect, finite-size charge corrections, 15 runs: 2 to 4 s each on 4 vCPUs, summing to 39 s.", "Its runs, timed or not, include those on the perfect crystal, and any on an element, but not those behind its hull of competing phases."]}}